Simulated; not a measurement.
{"material": "Pnma Ni₂Si(101) on I4/mcm W₂B(101)", "family": "joints between two conductors", "design": {"substrate": "W2B", "film": "Ni2Si", "fit": 1}, "method": "One abrupt interface between two stoichiometric slabs in vacuum, at 0 K, with the film strained to the substrate. Indices are on the axes of each space group's standard setting. Each crystal was relaxed beforehand in r²SCAN+rVV10 in VASP. The learned potential PET-MAD ranked its faces and endings, and with D3 chose the arrangement, and but for magnetic metals and some other magnets set the film's thinning and inner displacements and each slab's far face, which DFT holds as they are. r²SCAN+rVV10 in our DFT code (PAW, 480 eV, dipole correction) relaxed up to 6 Å on each side of the interface, and the same atoms of each slab alone, for up to three pairs of endings. The values are those of the pair with the highest work of separation less the cost of its two cuts, which is the potential's less what the bare slabs gain in DFT.", "check_against_measurements": {"summary": "The works were compared with published values for 30 pairs. The 6 pairs of solid elements, whose values rest on estimated surface energies, were 0.27 J/m² off (root mean square), but the 24 of a metal on a carbide, nitride or boride, mostly measured as liquid drops and then raised by 28% (the median by which the solid metals' calculated surface energies exceed their liquids' measured surface tensions), were 1.3 J/m² too high on average, and their differences hardly beat predicting none (1.15 against 1.26 J/m²). The work functions of 41 faces, nearly all of elements, were 0.31 eV off, and 0.11 eV too low on average. Works between other compounds, and the distance, are unchecked. About a fifth of the library was added after this comparison: most of its magnets, ordered alloys and semimetals, every crystal of over 24 atoms, and those with Pr, Nd or a noble gas.", "properties": {"work of separation": {"bar": "missed, with an error in a change of 1.18 J/m², against a bar of 0.45 and 1.44 for predicting no change", "least_change_taken_as_resolved": "1.45 J/m²"}, "contact potential": {"bar": "missed, with an error in a change of 0.41 eV, against a bar of 0.30 and 0.82 for predicting no change", "least_change_taken_as_resolved": "0.45 eV"}}}, "warnings": ["Nothing tests how far the two crystals would react in time, or whether this interface could be grown. Other faces, endings or oxygen contents can give very different values."], "caution": "Some of these results are doubtful; see the notes after them.", "substrate": {"formula": "W2B", "space_group": "I4/mcm", "lattice_lengths_A": [5.542, 5.542, 4.753], "face": "(101)", "cells_in_the_ending": 1, "outer_planes_before_relaxing": "WB, W at 0.6 Å, WB at 1.9 Å, W at 2.4 Å", "on_the_relaxed_bare_face": "each element's outermost atom lies at a depth of 0.0 Å for W and 0.0 Å for B", "bare_work_function_eV": 4.44}, "film": {"formula": "Ni2Si", "space_group": "Pnma", "lattice_lengths_A": [4.913, 3.698, 6.996], "face": "(101)", "cells_in_the_ending": 1, "outer_planes_before_relaxing": "NiSi, Ni₂ at 0.5 Å, NiSi at 1.0 Å, NiSi at 2.1 Å", "on_the_relaxed_bare_face": "each element's outermost atom lies at a depth of 0.0 Å for Ni and 0.2 Å for Si", "note": "The lattice lengths are the unstrained crystal's, and the bare levels the strained film's.", "bare_work_function_eV": 5.0}, "fit": "2 cells of Ni₂Si(101) on 3 of W₂B(101), with [010] along [10-1], in 60.7 Å² and 135 atoms; the film is strained by −1.3% and −2.8% in the plane and +2.6% along its normal", "values": {"work_of_separation_J_per_m2": 4.98, "shortest_distance_across_A": 2.06, "contact_potential_eV": 0.56}, "standard_errors": {}, "definitions": {"work_of_separation_J_per_m2": "The energy to part the interface into two relaxed slabs, with the film still strained.", "shortest_distance_across_A": "The shortest distance between an atom of the substrate and one of the film.", "contact_potential_eV": "The film's work function less the substrate's, on the bare faces that join."}, "search": ["the learned potential PET-MAD, with D3's dispersion, relaxed 64 placings of 3 pairs of endings, and has a work of separation of 5.25 J/m² for this one", "W₂B ends, before relaxing and in one cell of its face, in WB, W at 0.6 Å, WB at 1.9 Å, W at 2.4 Å", "Ni₂Si ends, before relaxing and in one cell of its face, in NiSi, Ni₂ at 0.5 Å, NiSi at 1.0 Å, NiSi at 2.1 Å"], "other_endings": ["in the same DFT with Ni₂Si ending in NiSi, Ni₂Si at 0.7 Å, Ni at 1.2 Å, NiSi at 2.2 Å, which ranks 0.26 J/m² behind: contact potential +0.61 eV and work of separation 4.65 J/m², with a bare work function of 5.05 eV for Ni₂Si and Ni–B nearest across (its joined cell's furthest atom, of Si, moved 2.21 Å; less sure, for a rearranged joined cell)", "in the same DFT with Ni₂Si ending in Ni₂Si, NiSi at 0.8 Å, NiSi at 1.8 Å, Ni₂Si at 2.4 Å, which ranks 0.56 J/m² behind: contact potential +0.49 eV and work of separation 4.60 J/m², with a bare work function of 4.93 eV for Ni₂Si and Ni–B nearest across (its joined cell's furthest atom, of Si, moved 0.68 Å)"], "bonding": "shortest distance across 2.06 Å (Ni–B, the film's atom first); contacts within 1.17 times their covalent radii and 0.7 Å of both atoms' shortest: Ni–B 6.6 per nm² at 2.06–2.16 Å, Si–W 11.5 per nm² at 2.40–2.90 Å, Ni–W 31.3 per nm² at 2.42–2.90 Å", "structure": {"cell_A": [[5.816, 4.414, 0.0], [-7.934, 4.414, 0.0], [0.0, 0.0, 38.4]], "symbols": "W B W W B W W B W W B W W B W W B W W B W W B W W B W W B W W B W W B W W B W W B W W B W W B W W B W W B W W B W W B W W B W Ni Si Ni Ni Ni Si Si Ni Ni Ni Si Ni Ni Si Ni Ni Ni Si Si Ni Ni Ni Si Ni Ni Si Ni Ni Ni Si Si Ni Ni Ni Si Ni Ni Si Ni Ni Ni Si Si Ni Ni Ni Si Ni Ni Si Ni Ni Ni Si Si Ni Ni Ni Si Ni Ni Si Ni Ni Ni Si Si Ni Ni Ni Si Ni", "substrate_atoms": 63, "positions_from_the_learned_potential_A": [[-6.88, 3.91, 7.35], [-1.23, 6.04, 7.46], [1.1, 6.57, 7.75], [-0.13, 4.53, 8.9], [-2.43, 5.16, 9.33], [-1.26, 7.2, 9.59], [1.01, 6.56, 10.8], [-3.65, 4.2, 11.08], [-1.34, 4.76, 11.37], [-1.33, 7.13, 12.6], [-4.85, 3.27, 12.89], [0.88, 5.33, 13.18], [-1.42, 4.73, 14.4], [-0.22, 6.81, 14.64], [-3.77, 2.94, 14.99], [0.81, 5.28, 16.13], [-1.57, 5.81, 16.57], [-6.14, 3.44, 16.78], [-3.86, 2.84, 18.08], [-2.58, 4.96, 18.14], [-0.29, 5.52, 18.46], [2.28, 3.91, 7.35], [2.12, 1.62, 7.46], [-3.48, 6.57, 7.75], [-4.72, 4.53, 8.9], [0.93, 0.75, 9.33], [2.09, 2.78, 9.59], [-3.57, 6.56, 10.8], [5.51, 4.2, 11.08], [-5.93, 4.76, 11.37], [2.02, 2.72, 12.6], [4.31, 3.27, 12.89], [-3.7, 5.33, 13.18], [-6.0, 4.74, 14.41], [3.13, 2.39, 14.65], [-2.53, 7.3, 15.01], [-3.83, 5.28, 16.23], [1.81, 1.4, 16.58], [3.07, 3.48, 16.8], [-2.66, 7.22, 18.2], [0.75, 0.59, 18.13], [-4.95, 5.63, 18.62], [-2.3, 3.91, 7.35], [-2.46, 1.62, 7.46], [-0.13, 2.15, 7.75], [4.45, 4.53, 8.9], [2.16, 5.16, 9.33], [-2.49, 2.78, 9.59], [-0.22, 2.15, 10.8], [0.93, 4.2, 11.08], [3.24, 4.76, 11.37], [-2.56, 2.72, 12.6], [-0.27, 3.27, 12.89], [-0.35, 0.92, 13.18], [3.17, 4.72, 14.38], [-1.47, 2.37, 14.66], [0.82, 2.91, 14.99], [-0.43, 0.84, 16.16], [3.06, 5.84, 16.46], [-1.54, 3.46, 16.77], [0.75, 2.93, 18.01], [1.97, 4.98, 18.25], [-1.58, 1.16, 18.41], [-2.07, 7.51, 31.05], [2.13, 4.99, 30.86], [-2.97, 2.66, 30.65], [-2.59, 5.17, 30.7], [4.36, 5.08, 30.4], [-4.1, 7.17, 30.26], [-1.17, 6.32, 29.33], [1.29, 6.1, 28.88], [-2.54, 8.12, 28.61], [2.86, 4.03, 28.59], [-2.3, 1.77, 28.45], [-3.01, 5.72, 28.04], [-3.48, 3.33, 27.2], [-4.18, 7.26, 26.88], [4.41, 5.0, 26.68], [1.86, 5.33, 26.62], [-1.98, 7.39, 26.24], [0.5, 7.15, 25.98], [-2.48, 2.02, 25.26], [2.92, 3.91, 24.92], [-3.83, 3.8, 24.53], [-3.47, 6.33, 24.53], [5.14, 4.06, 24.28], [1.5, 5.8, 24.07], [-1.87, 1.23, 23.23], [0.37, 7.3, 22.72], [-1.9, 7.24, 22.49], [3.56, 3.28, 22.59], [-3.23, 3.02, 22.23], [2.09, 4.95, 21.99], [5.13, 4.01, 20.67], [-3.58, 6.27, 20.74], [-2.13, 1.41, 20.74], [1.09, 6.35, 20.53], [-1.34, 6.16, 20.53], [2.99, 3.65, 19.53], [-4.98, 5.3, 31.05], [-0.78, 2.78, 30.86], [-0.06, 4.86, 30.65], [0.32, 7.38, 30.7], [1.45, 2.87, 30.4], [-7.01, 4.96, 30.26], [-4.08, 4.12, 29.33], [-1.62, 3.89, 28.88], [-5.44, 5.91, 28.61], [-0.05, 1.83, 28.59], [0.61, 3.98, 28.45], [-5.92, 3.52, 28.04], [-0.57, 5.54, 27.2], [-7.08, 5.05, 26.88], [1.5, 2.79, 26.68], [-1.04, 3.13, 26.62], [-4.89, 5.18, 26.24], [-2.41, 4.94, 25.98], [0.43, 4.18, 25.22], [0.05, 1.71, 24.91], [-0.94, 5.99, 24.53], [-6.36, 4.09, 24.43], [2.24, 1.82, 24.25], [-1.38, 3.58, 23.97], [1.03, 3.34, 23.12], [-2.58, 5.13, 22.81], [-4.8, 5.04, 22.51], [0.53, 0.92, 22.47], [-0.33, 5.19, 22.29], [-0.8, 2.82, 21.81], [2.1, 2.19, 21.18], [-6.22, 3.59, 19.41], [0.65, 3.9, 20.42], [-1.65, 3.57, 19.53], [-3.9, 4.04, 20.34], [0.41, 1.42, 20.04]], "relaxed_positions_A": [[-6.88, 3.91, 7.35], [-1.23, 6.04, 7.46], [1.1, 6.57, 7.75], [-0.13, 4.53, 8.9], [-2.43, 5.16, 9.33], [-1.26, 7.2, 9.59], [1.01, 6.56, 10.8], [-3.65, 4.2, 11.08], [-1.34, 4.76, 11.37], [-1.33, 7.13, 12.6], [-4.85, 3.27, 12.89], [0.88, 5.33, 13.18], [-1.42, 4.7, 14.41], [-0.24, 6.77, 14.66], [-3.79, 2.92, 14.99], [0.79, 5.26, 16.18], [-1.59, 5.81, 16.56], [-6.16, 3.42, 16.78], [-3.88, 2.79, 18.07], [-2.67, 4.91, 18.21], [-0.34, 5.48, 18.46], [2.28, 3.91, 7.35], [2.12, 1.62, 7.46], [-3.48, 6.57, 7.75], [-4.72, 4.53, 8.9], [0.93, 0.75, 9.33], [2.09, 2.78, 9.59], [-3.57, 6.56, 10.8], [5.51, 4.2, 11.08], [-5.93, 4.76, 11.37], [2.02, 2.72, 12.6], [4.31, 3.27, 12.89], [-3.7, 5.33, 13.18], [-6.01, 4.71, 14.41], [3.11, 2.37, 14.68], [-2.54, 7.28, 15.01], [-3.85, 5.27, 16.23], [1.79, 1.37, 16.58], [3.04, 3.48, 16.81], [-2.67, 7.19, 18.19], [0.73, 0.55, 18.16], [-4.97, 5.61, 18.61], [-2.3, 3.91, 7.35], [-2.46, 1.62, 7.46], [-0.13, 2.15, 7.75], [4.45, 4.53, 8.9], [2.16, 5.16, 9.33], [-2.49, 2.78, 9.59], [-0.22, 2.15, 10.8], [0.93, 4.2, 11.08], [3.24, 4.76, 11.37], [-2.56, 2.72, 12.6], [-0.27, 3.27, 12.89], [-0.35, 0.92, 13.18], [3.17, 4.7, 14.38], [-1.5, 2.35, 14.69], [0.81, 2.89, 15.0], [-0.45, 0.83, 16.18], [3.07, 5.85, 16.42], [-1.57, 3.46, 16.8], [0.73, 2.89, 18.01], [1.89, 4.92, 18.41], [-1.63, 1.12, 18.43], [-2.1, 7.54, 31.12], [2.11, 5.02, 30.93], [-3.0, 2.69, 30.73], [-2.61, 5.2, 30.78], [4.33, 5.11, 30.47], [-4.13, 7.2, 30.33], [-1.2, 6.35, 29.4], [1.26, 6.13, 28.96], [-2.56, 8.15, 28.68], [2.83, 4.06, 28.67], [-2.33, 1.8, 28.52], [-3.03, 5.75, 28.12], [-3.51, 3.36, 27.27], [-4.2, 7.29, 26.95], [4.38, 5.03, 26.76], [1.84, 5.36, 26.7], [-2.01, 7.42, 26.31], [0.47, 7.18, 26.05], [-2.47, 2.0, 25.31], [2.92, 3.9, 24.98], [-3.81, 3.77, 24.6], [-3.48, 6.34, 24.57], [5.15, 4.05, 24.28], [1.51, 5.79, 24.11], [-1.88, 1.23, 23.29], [0.38, 7.29, 22.78], [-1.9, 7.22, 22.52], [3.54, 3.29, 22.6], [-3.23, 3.03, 22.23], [2.07, 4.96, 22.03], [5.14, 3.96, 20.67], [-3.56, 6.23, 20.79], [-2.09, 1.34, 20.8], [1.11, 6.31, 20.5], [-1.3, 6.18, 20.55], [2.97, 3.62, 19.58], [-5.0, 5.33, 31.12], [-0.8, 2.81, 30.93], [-0.09, 4.89, 30.73], [0.3, 7.41, 30.78], [1.42, 2.9, 30.47], [-7.03, 4.99, 30.33], [-4.1, 4.15, 29.4], [-1.64, 3.92, 28.96], [-5.47, 5.94, 28.68], [-0.08, 1.86, 28.67], [0.58, 4.01, 28.52], [-5.94, 3.55, 28.12], [-0.6, 5.56, 27.27], [-7.11, 5.08, 26.95], [1.47, 2.82, 26.76], [-1.07, 3.16, 26.7], [-4.92, 5.21, 26.31], [-2.44, 4.97, 26.05], [0.44, 4.16, 25.26], [0.05, 1.7, 24.98], [-0.93, 5.96, 24.61], [-6.36, 4.08, 24.48], [2.23, 1.81, 24.27], [-1.38, 3.56, 24.0], [1.02, 3.33, 23.15], [-2.57, 5.12, 22.89], [-4.78, 5.03, 22.58], [0.52, 0.92, 22.5], [-0.34, 5.2, 22.31], [-0.8, 2.8, 21.85], [2.12, 2.11, 21.18], [-6.24, 3.57, 19.41], [0.64, 3.85, 20.45], [-1.72, 3.53, 19.58], [-3.97, 4.02, 20.34], [0.39, 1.39, 20.04]], "largest_force_eV_per_A": 0.057}, "notes_on_the_results": {"warnings": ["The joined cell has rearranged, moving an atom of Ni in Ni₂Si by 1.5 Å, and another search could end elsewhere.", "The crystals have begun to react or mix, and the values include that. These atoms have lost at least half of their shortest bonds to their own crystal, and are bonded to the other: 1 Ni of Ni₂Si (from Ni to B)."]}, "run_times": ["structure search with the learned potential PET-MAD and D3 (135 atoms): 321 s on 16 vCPUs (AMD EPYC).", "r²SCAN+rVV10 relaxation of a slab in our DFT code, 7 runs (63 to 135 atoms): 151 to 874 s each on 16 vCPUs (Intel Xeon).", "r²SCAN+rVV10 single point of a slab in our DFT code, 7 runs (63 to 135 atoms): 93 to 1,170 s each on 16 vCPUs (Intel Xeon)."]}